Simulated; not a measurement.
{"formula": "CuAlSeS", "space_group": "I2_12_12_1", "property": "point defect", "of": {"defect": "F on S's site"}, "method": {"name": "HSE06 supercell at one k-point, with the atoms held where r²SCAN left them after a search in PBEsol, and corrected for its size", "program": "VASP 6.6.1, with our DFT code for the band gap and the permittivities, and pydefect 0.10.1 for the correction"}, "notes": ["Charges from +1 to −1 were calculated, in a supercell of 48 atoms whose images lie 10.2 Å apart. There, at one mean-value k-point, away from Γ, VASP relaxed ten defect structures with PBEsol, and then, with r²SCAN, the best at each charge that the defect held. A relaxation stops, often at its first step in the second functional, once it is predicted to gain under 4 meV more in the first or 8 meV in the second, and that gain is counted. One that runs out of steps may have up to 50 meV left. The size correction (after Kumagai and Oba) uses a static permittivity of 8.3 to 8.6 by axis.", "Only the nearest neighbours are listed, so longer bonds may be left out.", "The remaining notes are on the crystal's structure and ground state.", "r²SCAN puts Cu's and Ag's filled d levels too high, so such a compound's gap is typically 0.6 to 1.1 eV too narrow, and can close."], "caution": "Some of these results are doubtful; see the notes after them.", "values": {"host_band_gap_eV": 2.62, "stable_charges": [1, -1], "transition_levels": [{"charges": "+1/-1", "above_valence_band_eV": 1.92, "below_conduction_band_eV": 0.71}]}, "structure": {"cell": {"a": 5.447, "b": 5.436, "c": 10.765}, "sites": [["Cu", "4c", 0, 0.25, 0.1395], ["Al", "4c", 0, 0.25, 0.6297], ["Se", "4b", 0.25, 0.4978, 0], ["S", "4a", 0.2614, 0, 0.25]], "relaxed_in": "r²SCAN", "starting_structure": "a calculated one from the Materials Project"}, "ground_state": {"method": "r²SCAN", "program": "our DFT code", "energy_above_hull_meV_per_atom": 9, "magnetic_order": "none"}, "notes_on_the_results": {"notes": ["VASP then ran HSE06 on three of the defect's structures and on the perfect cell, with the atoms held. Those are the states that were stable in r²SCAN or might become so, and the hybrid hasn't tested any other charge. The valence-band top is the perfect cell's highest level, moved by r²SCAN's step from its k-point to the true top, and the gap of 2.6 eV is HSE06's by our DFT code.", "As the Fermi level rises through the gap, the defect's charge goes from +1 to −1. (+1/−1) lies 1.92 eV above the valence-band top and 0.71 eV below the conduction-band bottom. It takes more than one electron at once (negative U), and there the charge 0 lies 0.30 eV higher.", "Counting from the valence-band top, the study from r²SCAN's energies, in the same gap, has (+1/−1) at 1.94 eV.", "At a charge of +1, it has 2 Al at 1.86 Å, where S had 2 Al at 2.28 Å and 2 Cu at 2.30 Å (of which 2 Cu are now 3.60 to 3.66 Å away), and lies 0.8 Å off the site, and 2 Cu atoms have moved 0.7 to 0.8 Å away from the defect's site. At a charge of −1, it has 2 Al at 1.70 to 2.46 Å, where S had 2 Al at 2.28 Å and 2 Cu at 2.30 Å (of which 2 Cu are now 2.98 to 3.09 Å away), and lies 0.9 Å off the site, and one Cu atom has moved 0.9 Å off its site.", "Not every starting structure settled in the search for a distortion that traps an electron at a charge of +1, so a lower state at a charge of 0 may have been missed.", "HSE06 often makes so wide a gap too narrow, by a few tenths of an eV or, in the widest, by over 2 eV, so levels may lie further from one edge or both than is given, and one just inside the true gap may be missed."], "on_the_method": {"known_error": "Twenty donors' levels were 0.13 eV from measured ones on average, but the eight deeper than 0.1 eV were 0.3 off and the worst 1.2."}}, "run_times": {"this_property": ["Our DFT code, r²SCAN single point (8 atoms, 72 k-points): 6 s on 4 vCPUs (AMD EPYC 9R45).", "Our DFT code, HSE06 single point with band energies (8 atoms, 75 k-points, bands at 3 k-points): 55 s on 16 vCPUs (AMD EPYC).", "Our DFT code, r²SCAN single point with band energies (8 atoms, 128 k-points, bands at 4 k-points): 11 s on 4 vCPUs (AMD EPYC).", "Our DFT code, r²SCAN DFPT Γ-point phonons, permittivity and Born charges with their ground state (8 atoms, 96 k-points, further k-points of its own for the field's response): 32 s on 16 vCPUs (AMD EPYC).", "pydefect, finite-size charge corrections, 14 runs: 2 to 3 s each on 4 vCPUs, summing to 29 s.", "Its runs, timed or not, include those on the perfect crystal, and the semilocal search for the defect's structures."]}}